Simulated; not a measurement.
{"formula": "AgSe6I2", "space_group": "P-1", "property": "relaxed structure and formation energy", "method": {"name": "r²SCAN+rVV10", "program": "dft", "known_error": "On layered crystals in our tests, it missed measured formation enthalpies by 0.08 eV per atom and volumes by 1.9% on average. Its competing phases and elements may have used any of our builds. Put on one zero, their energies agreed within 0.13 meV per atom in nine of ten, but about one magnetic run in fifty ended in another state."}, "notes": ["The values with spin–orbit coupling rest on a further run, with no atom moved. All the others leave it out.", "The hull is built from a list of measured and predicted phases of these elements, in the same method. Most of those were relaxed by a learned potential and then loosely by DFT, which in a few left the potential's cell as it was.", "In our tests the cohesive energies of 22 transition metals missed by 0.4 eV per atom on average, and a compound carries its elements' errors in proportion.", "The states at the Fermi level are averaged over about 0.1 eV.", "A label such as Se1 counts that element's sites, in the structure's order.", "The formation energy is relative to fcc Ag, trigonal Se and solid I₂.", "Our list of phases has no other structure of this formula, so none was compared."], "structure": {"cell": {"a": 4.32, "b": 7.938, "c": 8.301, "alpha": 113.63, "beta": 90.29, "gamma": 95.68}, "sites": [["Ag", "1a", 0, 0, 0], ["Se", "2i", 0.1034, 0.4826, 0.7565], ["Se", "2i", 0.137, 0.7739, 0.4879], ["Se", "2i", 0.1538, 0.2881, 0.2951], ["I", "2i", 0.4698, 0.1735, 0.8605]], "relaxed_in": "r²SCAN+rVV10", "before_relaxation": {"source": "a calculated one from the Alexandria database", "space_group": "P-1", "cell": {"a": 4.609, "b": 7.986, "c": 8.339, "alpha": 112.57, "beta": 90.4, "gamma": 96.3}, "sites": [["Ag", "1a", 0, 0, 0], ["Se", "2i", 0.1049, 0.4762, 0.7563], ["Se", "2i", 0.133, 0.7718, 0.4878], ["Se", "2i", 0.1403, 0.2907, 0.292], ["I", "2i", 0.4533, 0.1742, 0.8632]]}}, "values": {"formation_energy_eV_per_atom": -0.038, "energy_above_hull_meV_per_atom": 28, "cohesive_energy_eV_per_atom": 2.51, "band_gap_eV": 0.0, "states_at_fermi_level_per_eV_per_atom": 0.53, "unenhanced_sommerfeld_coefficient_mJ_per_K2_per_mol_of_atoms": 1.24, "density_g_per_cm3": 5.35, "volume_Å3_per_atom": 28.8, "magnetic_order": "none", "formation_energy_with_spin_orbit_eV_per_atom": -0.037, "band_gap_with_spin_orbit_eV": 0.0, "states_at_fermi_level_with_spin_orbit_per_eV_per_atom": 0.55, "dimensions_of_bonding": 2, "is_polar": false, "nearest_neighbours_Å": {"Se–Se": 2.36, "Ag–Se": 2.62, "Ag–I": 2.85}, "neighbours": {"Ag": "2 Se at 2.62 Å and 4 I (2 at 2.85 and 2 at 3.22 Å) [AgSe₂I₄ octahedron, uneven bonds, angles 83 to 97°]", "Se1": "2 Se at 2.36 and 2.40 Å (96° apart)", "Se2": "2 Se at 2.36 and 2.38 Å (96° apart)", "Se3": "2 Se at 2.38 and 2.40 Å and 1 Ag at 2.62 Å", "I": "2 Ag at 2.85 and 3.22 Å (91° apart)"}, "lowest_mixture_of_other_formulas": [{"formula": "AgSe3I", "space_group": "Pmna", "share_of_atoms": 0.556, "formation_energy_eV_per_atom": -0.117, "structure_is_from": "the Materials Project"}, {"formula": "Se", "share_of_atoms": 0.296}, {"formula": "SeI3", "space_group": "C2/m", "share_of_atoms": 0.148, "formation_energy_eV_per_atom": -0.006, "structure_is_from": "OQMD"}], "energy_above_that_mixture_meV_per_atom": 28}, "notes_on_the_results": {"notes": ["DFT reaches this structure both by itself and after a learned potential has taken the relaxation's first steps. No distortion of lower symmetry was looked for, except any that an order of spins or orbitals brings, so the crystal may be unstable against one.", "Through its 2 Se and 4 I, Ag shares edges with 2 Ag.", "The strongest bonds, judged by their lengths, form layers, and the shortest contact between those is Se–I at 3.42 Å.", "No lower state came from starting with parallel or opposed spins. The first, coarse run had moments, which died in the relaxation."]}, "run_times": {"relaxation_and_ground_state": ["The learned potential PET-MAD, first guess at the structure, which DFT may not use (9 atoms): 13 s on 4 vCPUs (Intel Xeon).", "r²SCAN+rVV10 single point, 10 runs: from 8 s to 77 s (both of those: 9 atoms, 128 k-points, spin-polarised, light settings) on 16 vCPUs, summing to 3.3 min.", "r²SCAN+rVV10 relaxation, 6 runs (9 atoms): from 24 s (54 k-points, spin-polarised, 6 steps) to 2.0 min (144 k-points, spin-polarised, 11 steps) on 16 vCPUs (Intel Xeon), summing to 7.2 min.", "r²SCAN+rVV10 single point with band energies (9 atoms, 180 k-points, bands at 450 k-points): 24 s on 16 vCPUs (Intel Xeon).", "r²SCAN+rVV10 single point with density of states (9 atoms, 84 k-points, 672-point k-mesh for the density of states): 9 s on 16 vCPUs (AMD EPYC).", "r²SCAN+rVV10+SOC single point with density of states (9 atoms, 84 k-points, 672-point k-mesh for the density of states): 98 s on 16 vCPUs (Intel Xeon).", "Together these used 3.4 vCPU-hours."]}}